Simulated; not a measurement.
{"formula": "TiSe2", "space_group": "P-3m1", "property": "the optical frequencies, with the atoms that move in each", "method": {"name": "lattice dynamics at Γ, starting from the crystal as relaxed in PBE+D3", "program": "our DFT code", "run_in": "PBE+D3", "as_run": ["Our DFT code calculated the vibrations at Γ by perturbation theory in PBE+D3, for the relaxed crystal."], "in_general": "The harmonic frequencies at the zone centre of the primitive cell are calculated in the ground state's own method and magnetic order, for a metal or an insulator. They leave out the longitudinal shift, anharmonicity and the rest of the zone, so they can't show that a crystal is stable. Against 15 or more crystals' measurements, r²SCAN's and HSE06's highest frequency was typically 2 or 3% off, more if soft. Our DFT code gives the force constants, or VASP the forces on displaced atoms, from which our own scripts take them. The scripts impose the crystal's symmetry and the acoustic sum rule, and find the modes."}, "notes": ["Our DFT code calculated the vibrations at Γ by perturbation theory in PBE+D3, for the relaxed crystal."], "structure": {"cell": {"a": 3.481, "c": 5.87}, "sites": [["Ti", "1a", 0, 0, 0], ["Se", "2d", "1/3", "2/3", 0.2647]], "relaxed_in": "PBE+D3", "starting_structure": "a measured one from the Crystallography Open Database"}, "values": {"lowest_optical_vibration_at_Γ_in_cm⁻¹": 140, "highest_vibration_at_Γ_without_the_longitudinal_shift_in_cm⁻¹": 311}, "notes_on_the_results": {"notes": ["Optical vibrations at Γ in cm⁻¹, each with the element that has the largest share of its kinetic energy: 140 (×2, 100% Se), 162 (×2, 77% Ti), 205 (100% Se), 311 (77% Ti).", "Each element's frequency in cm⁻¹, if one of its atoms moved in every primitive cell, all in step, with the other atoms held, as a root mean square over sites and directions: Ti 196 and Se 139. That leaves out the forces between an atom and its own copies, the nearest 3.5 Å away, so an atom that moved alone could be far faster. The root mean square of all the frequencies at Γ, with the three acoustic ones as zero, is 160 cm⁻¹."]}, "run_times": {"this_calculation": ["Our DFT code, PBE+D3 DFPT Γ-point phonons with their ground state (3 atoms, 3,600 k-points): 33 s on 16 vCPUs (AMD EPYC)."]}}